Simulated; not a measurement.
{"formula": "YBiSn2O7", "space_group": "Imma", "property": "Seebeck coefficient against doping and temperature", "of": {"carriers": "holes"}, "method": {"name": "Boltzmann equation at a constant relaxation time, on r²SCAN's bands with spin–orbit coupling", "program": "The DFT code and BoltzTraP2 26.3.1", "known_error": "In our only tests with gaps over 1 eV in r²SCAN, on three oxides and TiCoSb, whose gaps reach 2.2 eV, it fell short of all 14 measured coefficients, typically by a third."}, "notes": ["BoltzTraP2 interpolated the bands from 137 k-points that symmetry leaves distinct, and misses further points near the edges by about 1 meV.", "Each mass is that of one parabolic band with as many holes and the same conductivity or Seebeck coefficient.", "The values without an axis are for grains of all orientations side by side.", "While one sign of carrier conducts, the coefficient depends on how the relaxation time changes with energy, and not on its length. The second set of values has scattering in proportion to the density of states, which in doped crystals missed measurements by more, nearly always falling short, and sometimes had the wrong sign.", "Doping only moves the Fermi level in the static crystal's bands, which is crude at 10²¹ per cm³. Phonon drag and polarons are left out, and whether the crystal can be so doped or so heated isn't calculated.", "The remaining notes are on the crystal's structure and ground state.", "With spin–orbit coupling a gap in r²SCAN is usually too narrow, so it needn't be nearer the real one than the gap without."], "caution": "Some of these results are doubtful; see the notes after them.", "structure": {"cell": {"a": 7.397, "b": 7.455, "c": 10.526}, "sites": [["Y", "4a", 0, 0, 0], ["Bi", "4c", 0.25, 0.25, 0.25], ["Sn", "4b", 0, 0, 0.5], ["Sn", "4d", 0.25, 0.25, 0.75], ["O", "4e", 0, 0.25, 0.1158], ["O", "4e", 0, 0.25, 0.4172], ["O", "4e", 0, 0.25, 0.8344], ["O", "16j", 0.2123, 0.0432, 0.6226]], "relaxed_in": "r²SCAN", "starting_structure": "a calculated one from the Materials Project"}, "values": {"net_doping_per_cm3": [1e+18, 1e+19, 1e+20, 1e+21], "seebeck_coefficient_microvolt_per_K": {"300 K": [540, 344, 162, 54], "600 K": [644, 447, 256, 112], "900 K": [716, 518, 324, 155]}, "seebeck_coefficient_with_scattering_by_density_of_states_microvolt_per_K": {"300 K": [482, 287, 112, 0], "600 K": [573, 375, 184, 25], "900 K": [632, 434, 239, 63]}, "seebeck_coefficient_by_axis_microvolt_per_K": {"a": {"300 K": [542, 345, 163, 53], "600 K": [644, 446, 255, 108], "900 K": [714, 516, 322, 153]}, "b": {"300 K": [546, 349, 168, 69], "600 K": [664, 467, 277, 143], "900 K": [746, 548, 354, 186]}, "c": {"300 K": [538, 342, 159, 48], "600 K": [637, 440, 248, 99], "900 K": [703, 505, 310, 139]}}, "conductivity_over_relaxation_time_1e18_per_ohm_m_s": {"300 K": [0.02, 0.2, 1.9, 14], "600 K": [0.017, 0.17, 1.6, 12], "900 K": [0.013, 0.13, 1.3, 10]}, "conductivity_over_relaxation_time_by_axis_1e18_per_ohm_m_s": {"a": {"300 K": [0.016, 0.16, 1.5, 11], "600 K": [0.013, 0.13, 1.3, 9.5], "900 K": [0.01, 0.1, 0.98, 7.8]}, "b": {"300 K": [0.011, 0.11, 1.1, 9.3], "600 K": [0.01, 0.1, 1.0, 8.9], "900 K": [0.0089, 0.089, 0.88, 8.0]}, "c": {"300 K": [0.034, 0.34, 3.2, 22], "600 K": [0.027, 0.27, 2.6, 19], "900 K": [0.02, 0.2, 1.9, 15]}}, "fermi_level_below_the_valence_band_top_eV": {"300 K": [-0.1, -0.04, 0.04, 0.2], "600 K": [-0.26, -0.14, -0.01, 0.17], "900 K": [-0.45, -0.28, -0.09, 0.12]}, "conductivity_mass_in_electron_masses": {"300 K": [1.4, 1.4, 1.5, 2.0], "600 K": [1.7, 1.7, 1.7, 2.3], "900 K": [2.2, 2.2, 2.2, 2.8]}, "seebeck_mass_in_electron_masses": {"300 K": [1.4, 1.4, 1.5, 1.8], "600 K": [1.6, 1.6, 1.7, 2.1], "900 K": [1.9, 1.9, 1.9, 2.1]}, "highest_power_factor_over_relaxation_time_1e10_W_per_m_K2_s": {"300 K": 5.1, "600 K": 16, "900 K": 25}, "doping_at_that_power_factor_per_cm3": {"300 K": 1e+20, "600 K": 1e+21, "900 K": 1e+21}, "seebeck_coefficient_at_that_power_factor_microvolt_per_K": {"300 K": 136, "600 K": 112, "900 K": 155}, "gap_of_these_bands_eV": 2.99}, "ground_state": {"method": "r²SCAN", "program": "dft", "energy_above_hull_meV_per_atom": 9, "magnetic_order": "none"}, "notes_on_the_results": {"notes": ["The bands have a gap of 2.99 eV, against a gap of 3.49 eV without spin–orbit coupling.", "Within 0.3 eV of their top, the valence bands have maxima at the zone-boundary point k = (0, 0, 1) (one valley). Here k is in the reciprocal axes of the conventional cell. Valleys with a barrier of under 15 meV between them count as one.", "The highest power factor is sought among the dopings of 10¹⁷ to 10²¹ per cm³ that give the coefficient the carriers' own sign, and leave the Fermi level within 0.5 eV of the gap. At 600 and 900 K it is still rising at one of those limits.", "The remaining notes are on the crystal's structure and ground state.", "Without spin–orbit coupling, a wide gap in r²SCAN of an oxide of Bi is typically within about 10% of the measured edge of absorption."]}, "run_times": {"this_property": ["r²SCAN+SOC single point with band energies, 3 runs (22 atoms, 3×3×3 k-mesh): from 13 s (bands at 27 k-points) to 44 s (bands at 113 k-points) on 16 vCPUs (AMD EPYC), summing to 73 s.", "BoltzTraP2, band interpolation and Boltzmann transport (22 atoms, 13 bands, 137 irreducible k-points): 5 s on 4 vCPUs (AMD EPYC).", "BoltzTraP2, band interpolation and search for valleys (22 atoms, 13 bands, 137 irreducible k-points): 3 s on 4 vCPUs (AMD EPYC).", "Together these used 20 vCPU-minutes."]}}